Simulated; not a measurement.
{"molecule": "BCl3", "what": "The cross section and rate for the ionisation of boron trichloride by electrons, with its polarisability, in the gas", "formula": "BCl3", "about": "Each species is calculated as one molecule in vacuum, in its lowest form found. Molecules are chosen to fill series, and some have never been made.", "series": ["The ions of MCl3, in the gas", "The ions of BCl2X, in the gas", "The ions of BX3, in the gas", "The ions of BH₃₋ₙClₙ, in the gas", "The ions of BMe₃₋ₙClₙ, in the gas", "The ions of BEt₃₋ₙClₙ, in the gas", "The ions of B(iPr)₃₋ₙClₙ, in the gas", "The ions of B(CF3)₃₋ₙClₙ, in the gas", "The ions of B(vinyl)₃₋ₙClₙ, in the gas", "The ions of B(SiH3)₃₋ₙClₙ, in the gas", "The ions of BF₃₋ₙClₙ, in the gas", "The ions of BClₙ, in the gas", "The ions of BCl₃₋ₙBrₙ, in the gas", "The ions of BCl₃₋ₙIₙ, in the gas", "The ions of BCl₃₋ₙ(NCO)ₙ, in the gas", "The ions of BCl₃₋ₙ(NH2)ₙ, in the gas", "The ions of BCl₃₋ₙ(NHMe)ₙ, in the gas", "The ions of BCl₃₋ₙ(NMe2)ₙ, in the gas", "The ions of BCl₃₋ₙ(OH)ₙ, in the gas", "The ions of BCl₃₋ₙ(OMe)ₙ, in the gas", "The ions of BCl₃₋ₙ(OEt)ₙ, in the gas", "The ions of BCl₃₋ₙ(OiPr)ₙ, in the gas", "The ions of BCl₃₋ₙ(SMe)ₙ, in the gas"], "method": {"structure": "The lowest form found of the neutral, a singlet, from starts that the learned potential OrbMol-v2 proposed. It was relaxed in ωB97X-D3(BJ), in PySCF.", "cross_section": "The binary-encounter-Bethe (BEB) model of Kim and Rudd (Phys. Rev. A 50, 3954), a formula with no fitted constant, on the binding and kinetic energies of Hartree–Fock orbitals from PySCF 2.15.1. Those are in def2-TZVP. The level with the largest share (94%) of the orbital that ωB97X-D3(BJ)'s ion lacks is moved to ωB97M-V's vertical ionisation energy, as is any that lies above that, and the others keep Hartree–Fock's energies, which are often too deep. The rates depend strongly on those levels, so they're rougher than the peak. It's the total over all the ions that a collision gives, but leaves out excitation followed by autoionisation. Orbitals of like energies are listed together. Atoms beyond Ne have that basis uncontracted, and SBKJC core potentials, after Huo and Kim (Chem. Phys. Lett. 319, 576). Ionisation from those cores is left out.", "on_G₀W₀'s_levels": "The same sum, on ωB97X-D3(BJ)'s orbitals in that basis, with their binding energies from PySCF's G₀W₀ (density-fitted, by analytic continuation), and with no level moved. Each estimates a band of the photoelectron spectrum, without spin–orbit coupling, though beyond about 20 eV a real band often breaks up into satellites. Levels that DFT puts deeper than 40 eV only keep DFT's energies, and are marked so. A level's make-up is Löwdin's, in the free atoms' orbitals.", "dipole_and_polarisability": "ωB97M-V without its VV10 term, in PySCF, with all electrons in x2c-TZVPPall and diffuse functions. The polarisability is the electronic part alone, from the dipole in small static fields."}, "checks_against_measurements": ["On 13 measured peak cross sections of main-group molecules (etchants, CO2 and halides of Si, Ga, Ge and Sn), BEB on Hartree–Fock's levels is off by a mean of 1.54 Å² (20.6%), and it misses the limits that were set beforehand (20% in values, 50% in their differences, and 85% of those with the right sign). Its mean signed error is -9.8%, and its largest is 3.71 Å². Its differences between related molecules are 38% off, and 10 of the 11 that are clearly not zero have the right sign. On those 13, BEB on G₀W₀'s levels is off by 22.7%, and misses the limits too. On 7 more (alcohols, oxides of nitrogen and C2H2), which are too few to judge, the two are off by 12.5% and 20.6%, or 16.1% and 19.5% with a rough value for SiMe4.", "The rates, and the cross sections away from the peak, aren't checked.", "On 240 measured photoelectron bands up to 20 eV, of 50 small closed-shell molecules with no metal (matched in order), G₀W₀ is off by a mean of 0.24 eV (1.6%) and at most 1.0 eV, which passes the limit of 3% that was set beforehand. On 58 measured first bands of closed shells, many with heavy atoms, G₀W₀ is off by a mean of 0.15 eV (1.3%) and at most 0.5 eV, which passes the limit of 3% that was set beforehand. Radicals' aren't checked.", "On 16 measured polarisabilities (of hydrides, halides, three metallocenes and OsO4), ωB97M-V is off by a mean of 0.31 Å³ (3.6%), which passes the limit of 6% that was set beforehand, as do its trends. Its mean signed error is -2.2%, and its largest is 0.93 Å³. Its differences between related molecules are 11% off, and 23 of the 23 that are clearly not zero have the right sign."], "vertical_ionisation_energy_eV": {"ωB97M-V": 11.64, "PBE0-D3(BJ)": 11.3, "r²SCAN-D4": 11.04, "B2GP-PLYP-D3(BJ)": 11.54, "CCSD(T)": 11.77}, "Hartree–Fock_orbitals_[binding_eV,kinetic_eV,electrons]": [[12.4, 26.1, 2, "moved to the ionisation energy"], [13.3, 24.3, 8], [15.1, 20.3, 2], [16.7, 24.0, 4], [19.2, 27.0, 2], [30.5, 15.7, 4], [32.1, 15.9, 2], [211.4, 296.9, 2]], "BEB_cross_section_Å²": {"12 eV": 0.0356, "15 eV": 0.876, "20 eV": 3.32, "30 eV": 6.86, "50 eV": 9.78, "70 eV": 10.4, "100 eV": 10.0, "200 eV": 7.82, "500 eV": 4.51, "1000 eV": 2.71}, "its_peak": {"eV": 72, "Å²": 10.4}, "BEB_rate_coefficient_for_Maxwellian_electrons_m³_per_s": {"kT = 2 eV": {"value": 1.2e-16, "with_the_methods'_highest_and_lowest_ionisation_energies": [1.1e-16, 1.4e-16]}, "kT = 3 eV": {"value": 1.3e-15, "with_the_methods'_highest_and_lowest_ionisation_energies": [1.3e-15, 1.5e-15]}, "kT = 5 eV": {"value": 1.1e-14, "with_the_methods'_highest_and_lowest_ionisation_energies": [1.1e-14, 1.2e-14]}, "kT = 10 eV": {"value": 6.6e-14, "with_the_methods'_highest_and_lowest_ionisation_energies": [6.6e-14, 6.8e-14]}}, "on_G₀W₀'s_levels": {"G₀W₀_levels_[binding_eV,kinetic_eV,electrons,make-up]": [[11.8, 26.4, 2, "100% Cl 3p"], [12.7, 24.5, 8, "100% Cl 3p"], [14.4, 20.3, 2, "72% Cl 3p, 26% B 2p"], [15.7, 24.2, 4, "76% Cl 3p"], [17.9, 27.5, 2, "62% Cl 3p"], [25.9, 15.8, 4, "78% Cl 3s, 21% B 2p"], [27.2, 16.3, 2, "72% Cl 3s, 23% B 2s"], [190.5, 296.5, 2, "100% B 1s", "DFT's"]], "BEB_cross_section_Å²": {"12 eV": 0.0145, "15 eV": 1.16, "20 eV": 3.95, "30 eV": 7.81, "50 eV": 10.9, "70 eV": 11.4, "100 eV": 11.0, "200 eV": 8.48, "500 eV": 4.85, "1000 eV": 2.91}, "its_peak": {"eV": 70, "Å²": 11.4}, "BEB_rate_coefficient_for_Maxwellian_electrons_m³_per_s": {"kT = 2 eV": 1.5e-16, "kT = 3 eV": 1.6e-15, "kT = 5 eV": 1.3e-14, "kT = 10 eV": 7.6e-14}, "agreement": "Its first level, at 11.85 eV, is 2% above ωB97M-V's vertical ionisation energy. Its peak is 10% above that on Hartree–Fock's levels, and its rate at kT = 3 eV is 23% above theirs."}, "in_ωB97M-V": {"dipole_moment_D": 0.0, "mean_polarisability_Å³": 8.3}, "atoms_in_ωB97X-D3(BJ)_Å": "B 0.000 0.000 0.000; Cl 0.453 -1.062 -1.300; Cl -0.007 1.721 -0.247; Cl -0.451 -0.658 1.545", "run_times": ["ωB97X-D3(BJ) relaxations of a neutral species, with its vibrations, and its single points in four functionals and with spin–orbit coupling, and its ions at that structure, its Hartree–Fock orbitals and its dipole in small fields, in PySCF (4 atoms): 90 s on 4 vCPUs (AMD EPYC).", "ωB97X-D3(BJ) single points of a neutral and its cation, with the neutral's Hartree–Fock orbitals and G0W0 levels, in PySCF (4 atoms): 33 s on 4 vCPUs (AMD EPYC)."]}